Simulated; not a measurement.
{"formula": "Fe2Cr3O12", "space_group": "P-1", "property": "effective masses", "method": {"name": "r²SCAN+U without spin–orbit coupling or phonons, as the bare bands' conductivity masses, averaged over each edge's carriers at 300 K", "program": "The DFT code and BoltzTraP2 26.3.1"}, "notes": ["A carrier's mass is the harmonic mean over directions.", "The distance to the next band is the least at one k-point, among the states within 0.1 eV of the edge.", "The moments are held in their order, which a real crystal may have lost at 300 K. Another order, even of nearly the same energy, can halve or double a heavy mass.", "Values are capped at 50 mₑ. A heavier mass is only rough, and the interpolation's noise can make it far too light.", "These masses can depend strongly on the U, and with the same U two codes differed by a quarter in one of our tests. Real carriers in such a crystal may hop as small polarons, which are left out.", "Coordinates of k are in the reciprocal axes of the conventional cell.", "The remaining notes are on the crystal's structure and ground state.", "In our tests on oxides, the gap in r²SCAN with a U missed measured ones by 0.5 eV on average, and was about as often too wide as too narrow.", "r²SCAN+U can choose the wrong magnetic order, or give one to a crystal that really has none."], "caution": "Some of these results are doubtful; see the notes after them.", "structure": {"cell": {"a": 6.588, "b": 8.327, "c": 9.811, "alpha": 108.18, "beta": 104.91, "gamma": 103.09}, "sites": [["Fe", "2i", 0.0548, 0.2095, 0.0165], ["Fe", "2i", 0.3708, 0.9553, 0.6082], ["Cr", "2i", 0.1254, 0.1115, 0.3406], ["Cr", "2i", 0.2184, 0.6603, 0.2551], ["Cr", "2i", 0.3992, 0.742, 0.8679], ["O", "2i", 0.0162, 0.6992, 0.1449], ["O", "2i", 0.0834, 0.0548, 0.1507], ["O", "2i", 0.1006, 0.9934, 0.6398], ["O", "2i", 0.1782, 0.3174, 0.4166], ["O", "2i", 0.1935, 0.4477, 0.1858], ["O", "2i", 0.2144, 0.7203, 0.4304], ["O", "2i", 0.2347, 0.804, 0.9613], ["O", "2i", 0.2965, 0.5362, 0.766], ["O", "2i", 0.3383, 0.0525, 0.4298], ["O", "2i", 0.3465, 0.2104, 0.0096], ["O", "2i", 0.4226, 0.8547, 0.7546], ["O", "2i", 0.4555, 0.7829, 0.261]], "relaxed_in": "r²SCAN+U (U = 2.5 eV on Fe and 1 eV on Cr)", "starting_structure": "a calculated one from the Materials Project"}, "values": {"electron_mass_mₑ": 18, "electron_masses_by_direction_mₑ": {"at 5° from a": 11, "at 8° from the normal to the ab plane": 22, "at 14° from b": 46}, "electron_density_of_states_mass_mₑ": 13, "effective_density_of_conduction_states_at_300_K_per_cm3": 1.2e+21, "conduction_bottom_at": "Γ", "distance_to_the_next_conduction_band_of_its_spin_eV": 0.01, "hole_mass_mₑ": 14, "hole_masses_by_direction_mₑ": {"at 15° from [1−10]": 7.3, "along [110]": 16, "at 3° from the normal to the ab plane": "over 50"}, "hole_density_of_states_mass_mₑ": 10, "effective_density_of_valence_states_at_300_K_per_cm3": 8.3e+20, "valence_top_at": "zone-boundary point k = (0.5, 0, −0.5)", "distance_to_the_next_valence_band_of_its_spin_eV": 0.04}, "ground_state": {"method": "r²SCAN+U", "program": "dft", "energy_above_hull_meV_per_atom": 25, "magnetic_order": "antiferromagnetic"}, "notes_on_the_results": {"notes": ["Holes, whose edge lies at the zone-boundary point k = (0.5, 0, −0.5): 7.26 mₑ at 15° from [1−10], 15.8 along [110] and 77 at 3° from the normal to the ab plane, with a harmonic mean of 14.0. Their density-of-states mass, with all bands and valleys, is 10.3 mₑ. At the edge's own wavevector, the next band of its spin lies 0.14 eV lower. Among the states within 0.1 eV of the edge, that vertical distance falls to about 0.04 eV.", "The remaining notes are on the crystal's structure and ground state.", "The crystal lies 25 meV per atom above another structure of this formula, one from the Materials Project in space group Pbcn."], "on_the_method": {"known_error": "We have no test on magnets or on bands as narrow as its electrons' and holes', whose masses depend strongly on the functional and the U, and whose real carriers often hop as small polarons."}}, "run_times": {"this_property": ["r²SCAN+U single point with band energies, 7 runs (34 atoms, 96 k-points, spin-polarised): from 98 s (bands at 71 k-points) to 5.9 min (bands at 151 k-points) on 16 vCPUs, summing to 27 min.", "BoltzTraP2, band interpolation and Boltzmann transport (34 atoms, 30 bands, 333 irreducible k-points): 10 s on 4 vCPUs (Intel Xeon).", "Together these used 7.1 vCPU-hours."]}}